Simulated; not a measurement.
{"material": "amorphous Si₆₅Y₃₅ oxide", "family": "silicate glasses and oxynitrides", "design": {"base": "Si", "second": "Y", "second_percent": 35, "third": null, "third_percent": 0, "fourth": null, "fourth_percent": 0, "nitrogen": 0}, "nominal_atomic_percent": {"O": 64.6, "Si": 23.01, "Y": 12.39}, "method": "One cell of this glass, which learned potentials quenched from the melt and DFT then relaxed. One cell's values scatter about the glass's. Springs kept the hot anions from pairing. So fast a quench leaves more disorder than a real glass has, and the composition may really crystallise or unmix. VASP then calculated the cells in r²SCAN+rVV10 at one k-point, without spin. A cell counts as relaxed if no force is over 0.15 eV/Å. A learned potential proposes how the ions follow a strain or a field, and directions in which it slides are pinned. That can leave one cell's modulus a fifth too high. The moduli are Voigt's averages, an upper bound. Neighbours are counted within 1.32 times the cation's usual distance to its three nearest anions, and their means are over the cations. The mean bond length averages each kind of bond's median. The formation energy is from the elements' crystals and molecules, whose runs had their own cutoff and k-meshes, with no correction. The electrons' responses are plain r²SCAN's. The spectrum is of independent electrons on a finer mesh, with the empty bands raised by HSE06's shift. Tauc's line is fitted where α is 30,000 to 200,000 per cm, and no gap is given where it ends well below the cells' lowest transitions. The index is at 633 nm, from ε∞ in a finite field, with that spectrum's dispersion.", "check_against_measurements": {"summary": "Against measurements on dense films and bulk glasses of oxides and oxynitrides, this method's mean error, and its root-mean-square error in a change, were: density 1% low and 5% (45 cases); Young's modulus 18% low and 21% (29 cases); index 1% high and 3% (34 cases); dielectric constant κ 3% low and 37% (76 cases); Tauc gap 13% low and 23% (31 cases, and 1 with no value). Over amorphous materials of all sorts, they were 1% high and 2% for 50 bond lengths, and 1% high and 13% for 53 coordination numbers. No formation energy or thermal conductivity was compared.", "properties": {"density": {"bar": "met", "least_change_taken_as_resolved": "12%"}, "Young's modulus": {"bar": "missed, with an error in a change of 21% (23% among films), against a bar of 11% and 64% for predicting no change", "least_change_taken_as_resolved": "26%"}, "refractive index": {"bar": "missed, with an error in a change of 4.1% among films, against a bar of 3.5% and 19% for predicting no change", "least_change_taken_as_resolved": "7%"}, "dielectric constant κ": {"bar": "missed, with an error in a change of 37% (45% among films), against a bar of 15% and 90% for predicting no change", "least_change_taken_as_resolved": "57%"}, "Tauc gap": {"bar": "missed, with an error in a change of 23%, against a bar of 9% and 39% for predicting no change", "least_change_taken_as_resolved": "26%"}, "mean bond length": {"bar": "missed, with an error in a change of 2.7% among films, against a bar of 2% and 22% for predicting no change", "least_change_taken_as_resolved": "4%"}, "mean coordination number": {"bar": "missed, with an error in a change of 13% (15% among films), against a bar of 10% and 69% for predicting no change", "least_change_taken_as_resolved": "17%"}}}, "atoms_in_the_cell": {"O": 64, "Si": 23, "Y": 12}, "density_g_per_cm3": 3.44, "youngs_modulus_gpa": 89.079, "mean_coordination": 4.971, "mean_bond_length_angstrom": 1.961, "formation_energy_ev_per_atom": -3.269, "bulk_modulus_gpa": 57.804, "shear_modulus_gpa": 35.828, "failures": [], "structure_from_the_learned_potential": {"cubic_cell_side_angstrom": 11.072, "positions_angstrom": {"O": [[0.477, 4.935, 1.729], [6.924, 1.31, 6.883], [6.351, 5.309, 1.165], [6.673, 6.516, 8.473], [1.953, 4.415, 7.277], [1.051, 0.563, 6.744], [4.269, 4.362, 2.645], [1.173, 2.411, 8.785], [9.221, 10.646, 2.665], [1.219, 2.433, 4.292], [1.128, 9.866, 1.768], [4.463, 2.632, 5.183], [3.707, 0.196, 7.248], [8.509, 3.002, 8.344], [0.606, 10.899, 10.484], [2.84, 8.846, 3.702], [5.087, 3.221, 0.393], [1.978, 4.883, 9.786], [3.043, 0.53, 4.692], [10.143, 8.842, 0.413], [4.456, 8.67, 6.048], [6.289, 3.978, 7.352], [4.782, 10.166, 1.941], [2.504, 4.679, 4.865], [7.203, 9.031, 4.466], [0.208, 5.786, 5.81], [8.833, 0.972, 0.369], [9.799, 0.291, 5.472], [8.5, 8.336, 9.337], [3.431, 9.733, 10.069], [0.69, 9.965, 4.314], [5.623, 0.107, 4.745], [6.773, 6.426, 5.402], [0.495, 7.615, 2.972], [9.235, 7.256, 5.247], [7.702, 9.693, 0.494], [5.427, 0.716, 0.2], [10.719, 4.564, 8.356], [10.557, 3.535, 10.668], [7.539, 8.512, 6.876], [4.605, 1.586, 2.78], [6.07, 9.131, 8.883], [9.148, 2.141, 3.731], [8.936, 4.84, 6.529], [3.651, 1.83, 9.698], [10.441, 2.583, 6.623], [4.414, 6.708, 4.321], [7.156, 3.793, 3.707], [3.343, 7.165, 9.399], [8.24, 7.077, 0.477], [4.669, 5.893, 6.762], [1.346, 8.313, 10.602], [9.876, 0.468, 8.165], [1.928, 9.179, 8.088], [0.423, 2.367, 1.782], [5.806, 7.821, 1.501], [4.642, 4.936, 9.143], [9.632, 4.894, 4.031], [6.27, 2.163, 9.297], [9.178, 3.974, 1.805], [2.452, 6.971, 6.201], [3.796, 5.554, 0.425], [6.97, 0.525, 2.253], [7.872, 6.712, 2.888]], "Si": [[0.573, 9.539, 0.271], [6.978, 2.554, 7.901], [1.31, 8.977, 3.185], [7.0, 6.728, 1.574], [5.05, 2.067, 10.347], [10.69, 3.638, 1.161], [1.762, 5.493, 6.02], [4.459, 1.212, 4.397], [9.723, 5.729, 5.436], [8.678, 8.518, 10.921], [7.652, 7.739, 5.367], [1.135, 4.014, 8.714], [4.052, 7.105, 5.835], [2.478, 8.553, 9.45], [4.897, 4.607, 1.192], [10.501, 0.901, 6.779], [8.688, 3.631, 3.35], [3.399, 5.629, 9.938], [5.388, 0.567, 1.83], [7.199, 8.067, 8.386], [9.662, 3.738, 7.46], [5.65, 5.363, 7.947], [8.294, 11.017, 1.414]], "Y": [[2.277, 0.396, 8.915], [5.477, 4.698, 4.619], [9.99, 6.458, 2.28], [10.239, 1.514, 9.982], [5.605, 10.489, 7.003], [2.038, 3.832, 2.897], [2.336, 2.342, 6.046], [5.058, 8.717, 3.574], [2.296, 9.858, 5.895], [7.921, 0.296, 4.443], [11.043, 0.856, 3.441], [5.312, 9.358, 11.004]]}}, "structure_relaxed_by_dft": {"cubic_cell_side_angstrom": 10.972, "positions_angstrom": {"O": [[0.824, 4.599, 1.726], [6.942, 1.338, 6.589], [6.542, 5.149, 1.054], [6.795, 6.404, 8.355], [1.785, 4.322, 7.481], [0.962, 0.52, 6.768], [4.609, 4.221, 2.679], [1.026, 2.322, 8.83], [9.116, 10.774, 2.468], [1.263, 2.468, 3.987], [1.008, 9.665, 1.809], [4.248, 2.69, 5.003], [3.661, 0.158, 7.295], [8.386, 2.987, 8.241], [0.383, 10.602, 10.381], [2.876, 8.841, 3.746], [5.339, 3.045, 0.35], [1.938, 4.916, 9.841], [2.824, 0.552, 4.774], [9.932, 8.467, 0.471], [4.405, 8.564, 6.025], [6.219, 3.902, 7.255], [4.835, 9.911, 1.96], [2.305, 4.618, 5.106], [7.276, 9.27, 4.358], [0.163, 5.927, 5.979], [8.413, 1.268, 0.209], [9.664, 0.306, 5.392], [8.556, 8.457, 9.087], [3.331, 9.647, 10.186], [0.61, 9.731, 4.346], [5.427, 0.164, 4.707], [6.56, 6.808, 4.735], [0.769, 7.334, 3.009], [9.115, 7.27, 5.181], [7.621, 9.782, 0.418], [5.266, 0.54, 0.144], [10.48, 4.588, 8.305], [10.767, 3.68, 10.468], [7.364, 8.453, 6.735], [4.265, 1.431, 2.672], [5.998, 8.987, 8.814], [9.2, 2.239, 3.687], [8.807, 4.791, 6.318], [3.527, 1.915, 9.718], [10.367, 2.575, 6.552], [4.085, 6.494, 4.352], [7.294, 3.978, 3.662], [3.465, 7.124, 9.602], [7.453, 7.308, 10.933], [4.851, 5.891, 6.679], [1.28, 8.076, 10.613], [9.623, 0.493, 8.119], [1.922, 9.035, 8.146], [0.128, 1.914, 1.351], [5.637, 7.507, 1.715], [4.636, 4.894, 9.086], [9.768, 4.986, 3.918], [6.1, 1.857, 9.001], [9.337, 4.007, 1.701], [2.464, 6.859, 6.51], [3.881, 5.278, 0.527], [6.782, 0.689, 2.223], [8.251, 6.805, 2.336]], "Si": [[0.436, 9.293, 0.326], [6.914, 2.461, 7.738], [1.348, 8.815, 3.233], [6.978, 6.658, 1.412], [5.012, 1.916, 10.217], [10.808, 3.462, 1.098], [1.653, 5.448, 6.307], [4.22, 1.198, 4.335], [9.679, 5.777, 5.351], [8.476, 8.55, 10.707], [7.623, 7.919, 5.17], [0.875, 3.947, 9.021], [3.958, 7.004, 5.87], [2.457, 8.436, 9.522], [5.121, 4.409, 1.172], [10.317, 0.867, 6.746], [8.81, 3.725, 3.266], [3.412, 5.522, 9.972], [5.213, 0.474, 1.788], [7.186, 8.009, 8.28], [9.527, 3.741, 7.341], [5.68, 5.297, 7.929], [8.094, 0.189, 1.304]], "Y": [[2.233, 0.388, 8.934], [5.563, 4.704, 4.632], [10.284, 6.311, 1.986], [10.114, 1.457, 9.966], [5.558, 10.415, 6.949], [2.406, 4.009, 3.082], [2.071, 2.404, 5.987], [5.07, 8.487, 3.644], [2.225, 9.742, 5.949], [7.768, 0.538, 4.393], [10.972, 0.768, 3.348], [5.247, 8.997, 10.96]]}}, "run_times": ["melt and quench on the learned potential PET-MAD-S 1.6 (with VASP's single points, to correct its pressure), 6 runs (96 to 99 atoms): 3,608 to 5,957 s each on 4 vCPUs (AMD EPYC, Intel Xeon).", "r²SCAN+rVV10 relaxation in VASP, 6 runs (96 to 99 atoms): 372 to 734 s each on 16 vCPUs (AMD EPYC, Intel Xeon).", "r²SCAN response to a field in VASP, 4 runs (96 to 99 atoms): 1,043 to 3,424 s each on 16 vCPUs (AMD EPYC).", "r²SCAN+rVV10 force constants in VASP, 4 runs (96 to 99 atoms): 418 to 922 s each on 16 vCPUs (AMD EPYC, Intel Xeon).", "r²SCAN+rVV10 elastic constants in VASP, 4 runs (96 to 99 atoms): 927 to 1,111 s each on 16 vCPUs (AMD EPYC).", "HSE06 levels in VASP, 4 runs (96 to 99 atoms): 208 to 269 s each on 16 vCPUs (AMD EPYC).", "r²SCAN optical spectrum in VASP, 4 runs (96 to 99 atoms): 512 to 789 s each on 16 vCPUs (AMD EPYC, Intel Xeon).", "r²SCAN+rVV10 elastic constants in VASP, with no result, 2 runs: 712 to 899 s each on 16 vCPUs (AMD EPYC, Intel Xeon)."]}